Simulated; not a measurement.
{"formula": "Sc4NiPt5", "space_group": "C2/m", "property": "electric field gradients and quadrupole couplings", "method": {"name": "r²SCAN", "program": "our DFT code", "known_error": "These runs use's own PAW data, which differ from the ground state's."}, "notes": ["The gradients are for atoms at rest. Vzz is the tensor's principal value of largest size. A coupling is the size of eQVzz/h, for the isotope's tabulated quadrupole moment Q (Stone, IAEA, INDC(NDS)-0833, 2021). A site's number counts its element's sites in the structure's order.", "Spin–orbit coupling is left out, which can move the gradients at and beside Pt. In our tests it moved some heavy elements' by next to nothing, and Bi's in Bi₂Se₃ by over half."], "caution": "Some of these results are doubtful; see the notes after them.", "structure": {"cell": {"a": 15.504, "b": 4.3, "c": 5.274, "beta": 100.42}, "sites": [["Sc", "4i", 0.1698, 0, 0.3167], ["Sc", "4i", 0.3867, 0, 0.2273], ["Ni", "2a", 0, 0, 0], ["Pt", "2c", 0, 0, 0.5], ["Pt", "4i", 0.2336, 0, 0.8301], ["Pt", "4i", 0.4392, 0, 0.758]], "relaxed_in": "r²SCAN", "starting_structure": "a calculated one from the Alexandria database"}, "values": {"sites": {"Sc1": {"Vzz_1e21_V_per_m2": 1.55, "asymmetry": 0.35, "isotope": "45Sc", "quadrupole_coupling_size_MHz": 8.22, "highest_NQR_line_MHz": 1.74}, "Sc2": {"Vzz_1e21_V_per_m2": 2.09, "asymmetry": 0.82, "isotope": "45Sc", "quadrupole_coupling_size_MHz": 11.1, "highest_NQR_line_MHz": 2.21}, "Ni": {"Vzz_1e21_V_per_m2": -1.86, "asymmetry": 0.4, "isotope": "61Ni", "quadrupole_coupling_size_MHz": 7.29, "highest_NQR_line_MHz": 3.74}, "Pt1": {"Vzz_1e21_V_per_m2": 21.9, "asymmetry": 0.57, "Vzz_axis": "at 69° to its shortest bond (to Ni)"}, "Pt2": {"Vzz_1e21_V_per_m2": -12.0, "asymmetry": 0.94, "Vzz_axis": "along b"}, "Pt3": {"Vzz_1e21_V_per_m2": -23.6, "asymmetry": 0.6, "Vzz_axis": "along b"}}}, "ground_state": {"method": "r²SCAN", "program": "our DFT code", "energy_above_hull_meV_per_atom": 33, "magnetic_order": "none"}, "notes_on_the_results": {"notes": ["By Löwdin's projections in our DFT code, Pt1's d orbitals hold 9.07 electrons, and dxy + dx²−y² − (dxz + dyz)/2 − dz² is −0.11, with z along the axis of Vzz; Pt2's d orbitals hold 9.10 electrons, and dxy + dx²−y² − (dxz + dyz)/2 − dz² is +0.04, with z along the axis of Vzz; Pt3's d orbitals hold 9.04 electrons, and dxy + dx²−y² − (dxz + dyz)/2 − dz² is +0.05, with z along the axis of Vzz. These counts move charge from anions to cations, so they compare only between sites with like neighbours, and to about 0.03 electron. A positive imbalance makes Vzz more positive, but uneven p orbitals, which aren't counted, often outweigh it.", "The gradient at Pt1, Pt2 and Pt3 is what is left of large parts that cancel.", "The gradient at Ni is less sure than the known error says. In our repeats of gradients over 0.3 × 10²¹ V/m² that passed our other checks, our DFT code's and VASP's sizes differed by over a quarter at 17 of 48 sites of Ni, against 4% of the sites of most other elements.", "At Sc1, Sc2 and Ni, a coarser mesh of k-points may change the gradient by up to a quarter, or by 0.04 × 10²¹ V/m² where it is small.", "We haven't compared a gradient at Pt1, Pt2 and Pt3 with measurement, so the known error doesn't cover it.", "Where the asymmetry is near 1, Vzz's sign and axis say little."]}, "run_times": {"this_property": ["Our DFT code, r²SCAN single point with electric field gradients (10 atoms, 2,304 k-points): 60 s on 16 vCPUs (Intel Xeon).", "Our DFT code, r²SCAN single point with electric field gradients on a coarser k-mesh as a check (10 atoms, 1,152 k-points): 2.4 min on 4 vCPUs (Intel Xeon).", "Our DFT code, r²SCAN single point (10 atoms, 576 k-points): 19 s on 16 vCPUs (AMD EPYC).", "Together these used 31 vCPU-minutes."]}}